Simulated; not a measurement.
{"formula": "HfZr3C2Sb2", "space_group": "P3m1", "property": "optical response and colour of a metal", "method": {"name": "r²SCAN", "program": "dft", "known_error": "In our tests on 21 metals, its reflectance near 633 nm missed the measured one by 4 percentage points in the median, but by 19 to 28 in copper, TiN and AuAl₂, and in an earlier test by 38 in VN."}, "notes": ["The spectrum is that of independent particles, without local fields or spin–orbit coupling. The free electrons' damping isn't calculated, but taken as 0.1 eV. The transitions between bands are smeared by 0.1 eV, and their lifetimes, which would smooth peaks and dips, are left out.", "A reflectance is a flat surface's at normal incidence, and the colour is that of its mirror reflection in daylight. They and ε are means over polarisations. The film is free-standing and has that mean ε, and the sunlight is AM1.5G. The sphere is far smaller than the wavelength, and a value for a range is a mean over photon energy.", "The lowest plasmon is taken as the first energy at which ε₁ rises through zero with an ε₂ under 2, or under 5 if that zero is sharp. The strongest peak of energy loss can lie far higher. Over 8 eV ε₁ often grazes zero, so the plasmon can be many eV wide, and another zero could have counted. Its energy hasn't been tested against measurement."], "structure": {"cell": {"a": 3.449, "c": 13.873}, "sites": [["Hf", "1a", 0, 0, 0], ["Zr", "1a", 0, 0, 0.3234], ["Zr", "1b", "1/3", "2/3", 0.4995], ["Zr", "1b", "1/3", "2/3", 0.8262], ["C", "1c", "2/3", "1/3", 0.4113], ["C", "1c", "2/3", "1/3", 0.9166], ["Sb", "1a", 0, 0, 0.6629], ["Sb", "1b", "1/3", "2/3", 0.1603]], "relaxed_in": "r²SCAN", "starting_structure": "a calculated one from the Open Quantum Materials Database"}, "values": {"unscreened_plasma_energy_of_free_electrons_eV": 4.85, "least_unscreened_plasma_energy_over_polarisations_eV": 3.84, "polarisation_of_plasmon_and_onset": "across c", "lowest_plasmon_eV": 18.37, "interband_onset_eV": null, "reflectance_percent": {"450 nm": 45, "550 nm": 50, "633 nm": 58, "650 nm": 58}, "permittivity_at_633_nm": {"ε1": -5.3, "ε2": 18}, "interband_ε2": {"0.5 eV": 36, "0.75 eV": 35, "1 eV": 27, "1.25 eV": 24, "1.5 eV": 24, "2 eV": 17, "3 eV": 12, "5 eV": 12}, "plasmonic_quality_−ε1/ε2_at_633_nm": 0.29, "colour_CIELAB": {"L*": 77, "a*": 5, "b*": 6, "C*": 8}, "sunlight_absorbed_by_an_opaque_piece_percent": 43, "daylight_through_a_10_nm_film_percent": 33, "width_of_hyperbolic_range_eV": 0.0, "absorption_of_a_small_sphere_in_water_um2_per_um3": {"400 to 700 nm": 17, "700 to 1350 nm": 5.6}, "mean_interband_ε2_from_800_to_2500_nm": 29}, "ground_state": {"method": "r²SCAN", "program": "dft", "energy_above_hull_meV_per_atom": 47, "magnetic_order": "none"}, "notes_on_the_results": {"notes": ["The free electrons' plasma energy is 4.85 eV (5.3 across c and 3.8 along c). The plasmon is given for light polarised across c, where the crystal conducts best. That polarisation's ε₁ first rises through zero at 2.60 eV, but with an ε₂ of 11 that is too damped to count as a plasmon. The lowest zero that is sharp, or has little loss, is the plasmon at 18.37 eV.", "Up to 8 eV, the mean ε₂ of the transitions between bands has a local peak of 14 at 2.8 eV. For light polarised across c, the ε₂ of the transitions between bands is already over 1 at 0.3 eV, the lowest energy that is looked at, so no onset is given. A clear window, in which it stays under 1 just above the plasmon, is looked for only where the plasmon lies under 5 eV.", "At 633 nm, by axis, ε is −8.4 + 20i across c and 0.98 + 15i along c. Depending on the polarisation, it reflects 63% across c and 48% along c, a contrast of 15 points.", "The absorption of a small sphere of it in water has no strong, clear peak between 0.5 and 5 eV, but rises to 43 μm² per μm³ by 5 eV. The sphere's plasmon needs ε₁ near −3.5 and a small ε₂.", "From 1.06 eV to 2.59 eV, ε₁ is negative for one polarisation and positive for another, and that is the widest of several such stretches. But to count as hyperbolic it has to be larger in size than ε₂ in both, and no such range is 0.05 eV wide. Within that stretch it comes nearest at 2.21 eV, where ε is −6.3 + 13i across c and 5.2 + 11i along c."]}, "run_times": {"this_property": ["r²SCAN single point with independent-particle optics (8 atoms, 676 k-points, 115 bands, k·p interpolation between the k-points): 3.0 min on 4 vCPUs (AMD EPYC)."]}}